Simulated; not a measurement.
{"property": "capture of carriers at a defect's level", "host": "germanium", "formula": "Ge", "space_group": "Fd-3m", "defect": "C on a site of Ge next to N on a site of Ge", "symbol": "C_Ge–N_Ge", "level": "(0/-1)", "series": ["Capture at the levels of C_Ge–N_Ge in germanium", "Capture at the (0/-1) level of C_Ge in germanium, alone and with a neighbouring defect", "Capture at the (0/-1) level of N_Ge in germanium, alone and with a neighbouring defect"], "method": "Every value is calculated by DFT, and not measured, in our plane-wave PAW DFT code. Each is under its method's name: the screened hybrid HSE06; DD-r²SCAN, which is r²SCAN with a share of 1/ε∞ = 0.065 of unscreened exact exchange; the middle-range hybrid HISS; or plain r²SCAN, whose gap is too narrow. The cell has 216 sites, on the measured lattice (at 298 K, doi:10.1107/S0021889875010965), with a shifted 2×2×2 k-mesh and smooth cutoffs centred on 480 eV (HSE06 and HISS) and 510 eV (DD-r²SCAN and r²SCAN). The defect's runs and the band edges take large frozen cores for Ge. Each charge's start came from a search of many sites, shapes and spins in r²SCAN and HSE06, on an earlier build. HSE06 relaxed those starts. To find two states that a downhill path joins, one charge's structure is then given the other charge and relaxed. Each method relaxed both states at those spins, and followed each along the line through the minima, with closed shells kept unpolarised. Lower electronic states were searched for at both minima's structures, and not at the other points. The points take a looser SCF tolerance than the default, which moved a test's energy by under 0.2 meV. Where the carrier leaves its orbital on the defect, the difference of the two curves is extended as a straight line. Levels have Kumagai and Oba's correction (Phys. Rev. B 89, 195205), and count from that method's own band edges. Cross-sections follow Alkauskas, Yan and Van de Walle (Phys. Rev. B 90, 075202), on each method's anharmonic curves. All take HSE06's electron–phonon coupling with the bands within 26 meV of the edge, uncorrected for the cell's charge, and a point charge's Sommerfeld factor at HSE06's harmonic mean mass. That analysis is by our own code. There is no spin–orbit coupling, dispersion term, vibrational entropy or narrowing of the gap by vibrations.", "lab_check": {"result": "This kind missed most of the marks that were set before it was compared with measurements. Only its levels passed. The figures are HSE06's, mostly for Si, Ge and GaN, and no gate oxide or silicon nitride was checked.", "levels": "Passed in HSE06 and DD-r²SCAN, and missed in the other two. 55 of 57 were found, and missed by 0.13 eV on average (10% of the gap), and by up to 0.67. DD-r²SCAN's missed by 0.13, HISS's by 0.18 and r²SCAN's by 0.28. Differences within a host missed by 0.14 eV, which is 90% of their mean size, though those over 0.2 eV had the right sign in 93% of pairs. The only three in oxides (Ga₂O₃ and ZnO) were all about 0.4 eV too shallow (34 to 71% of their depth). HSE06's gaps of GaN and AlN are 8% too narrow, and the other hybrids' 5 to 16% too wide. Oxides' gaps may be further off.", "relaxation_energies": "Missed. 20 were too large by 0.17 eV on average (53% of the measured mean), as an offset and not a factor, and the other hybrids' were larger still. In GaN about 0.07 eV of that comes from how the measured ones are defined. Changes within a host were good to 28%, and those over 0.1 eV had the right sign in 96% of pairs. Ten phonon energies were 37% too low, largely as they leave out the ions beyond the cell.", "light": "Missed. All 16 energies were too low, by 0.45 eV on average (17%; DD-r²SCAN's missed by 12% and HISS's by 11%) and by up to 1.3 in ZnO, though changes over 0.2 eV within a host all had the right sign. Ten widths in GaN were within 11% on average, but their order was unreliable.", "cross_sections": "Missed badly. 30 of 44 got a value. The 16 that release under three times their relaxation energy were off by a median factor of 10, and by up to 10⁵. The other 14 were off by a median factor of about 6,000, and by up to 10¹⁰ or more, nearly all too low, as were all 7 at attractive centres.", "barriers": "Missed. The cross-sections' own had a value for only 11, which missed by 0.02 eV on average, or as much as their size. Of the 16 classical barriers on the curves, 8 were under 0.1 eV, and the rest were 0.12 to 2.3 eV. So a high barrier or a small cross-section here doesn't show that the real capture is slow."}, "known_error": "A random sample, of 69 levels of 25 defects, was repeated in HSE06 in a cell about twice as large, at one k-point. In gaps over 2 eV the levels moved by 0.3% of the gap on average, the relaxation energies by 1.5% of their mean and the barriers by 5% of theirs. In narrower gaps those were 1.3%, 7% and 27%, the last mostly in a few cases. Cross-sections typically moved under twofold, but at worst by over 10⁵ (in Ge). By the later, fuller set of those repeats, about one in nine distances between the minima, and one in seven Huang–Rhys factors, moved by 10% or more. Searching 26 crossings in all coordinates changed their barriers by about 20% of their mean, and lowered 5 by over 0.1 eV. In a small cell, VASP's HSE06 repeated 172 sums of the two relaxation energies to 0.3% of their mean in the wider gaps, and to 0.5% in the narrower. In one more it ended in another electronic state, and was 55% higher. A barrier that rests on an extended curve is rough. Searching 61 defects again, with three times the random moves, found a lower state at 7 of their 183 stable charges (4%).", "definitions": "Q is the mass-weighted distance along the straight line from the higher charge's minimum (x = 0) to the lower's (x = 1). A charge's relaxation energy is its energy at the other's structure above its own minimum. Its phonon energy is from the cell's curvature along Q about that minimum, and its Huang–Rhys factor counts the phonons in its relaxation. A barrier on the curves is the least classical energy at which the two states meet, with the carrier at its band's edge. Tunnelling or a crossing off the line can make a real activation energy far lower, and a repulsive centre's field adds to it. Marcus's is (released − λ)²/4λ, for the mean relaxation energy λ, where the two are within twofold. A capture is inverted if it releases more than the final charge's relaxation energy. Light's energies are vertical ones, between the level and that band's edge. They're given where they lie in the gap and both charges keep the carrier on the defect, and don't show that it glows. A width is at half height, for a Gaussian. It takes one vibration along the line for all those in the cell, and so is narrower than they would give wherever soft and stiff ones both take part. A cross-section is for direct capture by many phonons alone, into one final structure, and is the coefficient over √(3kT/m), with the density-of-states mass. It leaves out capture through excited or hydrogen-like states, other vibrations, Auger capture and light, so a real one can be far larger. The carrier is taken to be in its band, though many oxides trap holes by themselves. A host's atom between the sites, with an empty site beside it, has sometimes just swung aside by about 1 Å, with its bonds whole. A small v is a vacancy.", "band_gap_eV": {"HSE06": 0.79, "DD-r²SCAN": 0.7, "HISS": 1.06, "r²SCAN": 0.45}, "level_above_valence_band_eV": {"HSE06": 0.35, "DD-r²SCAN": 0.34, "HISS": 0.59, "r²SCAN": 0.19}, "distance_between_the_minima_u½Å": {"HSE06": 1.56, "DD-r²SCAN": 1.52, "HISS": 1.65, "r²SCAN": 1.39}, "longest_move_of_an_atom_Å": {"HSE06": 0.12, "DD-r²SCAN": 0.12, "HISS": 0.11, "r²SCAN": 0.11}, "states": [{"charge": 0, "net_spin_μB": 1, "structure_in_HSE06": "One N lies 0.55 Å from a 4-fold site of Ge, with 3 Ge at 1.94 Å. One C lies 0.61 Å from a 4-fold site of Ge, with 3 Ge at 1.99 Å. Those two atoms are 3.61 Å apart.", "relaxation_energy_eV": {"HSE06": 0.12, "DD-r²SCAN": 0.11, "HISS": 0.17, "r²SCAN": 0.08}, "phonon_energy_meV": {"HSE06": 21, "DD-r²SCAN": 21, "HISS": 22, "r²SCAN": 20}, "Huang_Rhys_factor": {"HSE06": 5.9, "DD-r²SCAN": 5.5, "HISS": 7.4, "r²SCAN": 4.3}}, {"charge": -1, "net_spin_μB": 0, "structure_in_HSE06": "One N lies 0.62 Å from a 4-fold site of Ge, with 3 Ge at 1.93 Å. One C lies 0.48 Å from a 4-fold site of Ge, with 3 Ge at 1.94 Å. Those two atoms are 3.56 Å apart.", "relaxation_energy_eV": {"HSE06": 0.12, "DD-r²SCAN": 0.11, "HISS": 0.17, "r²SCAN": 0.09}, "phonon_energy_meV": {"HSE06": 21, "DD-r²SCAN": 21, "HISS": 23, "r²SCAN": 20}, "Huang_Rhys_factor": {"HSE06": 5.9, "DD-r²SCAN": 5.5, "HISS": 7.2, "r²SCAN": 4.4}}], "electron_capture": {"reaction": "C_Ge–N_Ge(0) + e⁻ → C_Ge–N_Ge(-1)", "centre": "neutral", "energy_released_eV": {"HSE06": 0.44, "DD-r²SCAN": 0.37, "HISS": 0.47, "r²SCAN": 0.26}, "barrier_on_the_curves_eV": {"HSE06": 0.33, "DD-r²SCAN": 0.21, "HISS": 0.16, "r²SCAN": 0.11}, "Marcus's_barrier_eV": {"HSE06": 0.21, "DD-r²SCAN": 0.14, "HISS": 0.14, "r²SCAN": 0.08}, "emitted_light_eV": {"HSE06": 0.32, "DD-r²SCAN": 0.25, "HISS": 0.3, "r²SCAN": 0.17}, "its_width_at_0_K_eV": {"HSE06": 0.11, "DD-r²SCAN": 0.11, "HISS": 0.14, "r²SCAN": 0.09}, "absorbed_light_that_frees_the_carrier_eV": {"HSE06": 0.56, "DD-r²SCAN": 0.48, "HISS": 0.64, "r²SCAN": 0.34}, "doubts_on_the_cross_section": "In HSE06 the capture releases over three times its relaxation energy, where one vibration gives far too little, and other routes usually take over.", "direct_multiphonon_cross_section_at_300_K_cm²": {"HSE06": 7.7e-18, "DD-r²SCAN": 8.9e-17, "HISS": 1.6e-16, "r²SCAN": 9.2e-16}, "its_range_among_the_hybrids_in_decades": 1.3, "in_HSE06": {"coupling_eV_per_u½Å": 0.018, "coupling_taken_at": "C_Ge–N_Ge(-1)", "Sommerfeld_factor_at_300_K": 1.0, "coefficient_at_300_K_cm³_per_s": 1.9e-10, "cross_section_cm²": {"150 K": 4.6e-19, "450 K": 4.4e-17}, "its_activation_energy_near_300_K_eV": 0.11}}, "hole_capture": {"reaction": "C_Ge–N_Ge(-1) + h⁺ → C_Ge–N_Ge(0)", "centre": "attractive", "energy_released_eV": {"HSE06": 0.35, "DD-r²SCAN": 0.34, "HISS": 0.59, "r²SCAN": 0.19}, "barrier_rests_on_an_extended_curve_in": "HSE06, DD-r²SCAN, HISS and r²SCAN", "barrier_on_the_curves_eV": {"HSE06": 0.12, "DD-r²SCAN": 0.12, "HISS": 0.4, "r²SCAN": 0.04}, "Marcus's_barrier_eV": {"HSE06": 0.11, "DD-r²SCAN": 0.11, "HISS": 0.27, "r²SCAN": 0.03}, "emitted_light_eV": {"HSE06": 0.23, "DD-r²SCAN": 0.22, "HISS": 0.42, "r²SCAN": 0.11}, "its_width_at_0_K_eV": {"HSE06": 0.11, "DD-r²SCAN": 0.11, "HISS": 0.14}, "absorbed_light_that_frees_the_carrier_eV": {"HSE06": 0.47, "DD-r²SCAN": 0.45, "HISS": 0.76, "r²SCAN": 0.28}, "doubts_on_the_cross_section": "An attractive centre often captures much faster through its hydrogen-like states.", "direct_multiphonon_cross_section_at_300_K_cm²": {"HSE06": 5.7e-15, "DD-r²SCAN": 4.9e-15, "HISS": 1e-17, "r²SCAN": 4.8e-14}, "its_range_among_the_hybrids_in_decades": 2.8, "in_HSE06": {"coupling_eV_per_u½Å": 0.029, "coupling_taken_at": "C_Ge–N_Ge(0)", "Sommerfeld_factor_at_300_K": 3.2, "coefficient_at_300_K_cm³_per_s": 1.1e-07, "cross_section_cm²": {"150 K": 1.9e-15, "450 K": 9.9e-15}, "its_activation_energy_near_300_K_eV": 0.04}}, "agreement_between_methods": {"the_level_lies": {"in the gap's lower half": "HSE06, DD-r²SCAN and r²SCAN", "in the gap's upper half": "HISS"}, "the_lower_barrier_on_the_curves_is": {"the hole's": "HSE06, DD-r²SCAN and r²SCAN", "the electron's": "HISS"}, "the_electron's_capture_is": {"inverted": "HSE06, DD-r²SCAN, HISS and r²SCAN"}, "the_hole's_capture_is": {"inverted": "HSE06, DD-r²SCAN, HISS and r²SCAN"}, "range_of_λ_among_the_hybrids_as_percent_of_its_mean": 40}, "atoms_in_HSE06": {"orbital_that_takes_the_carrier": "By Löwdin's projections at x = 0.5 and one k-point, which can make like atoms differ, it has 46% on C1 (mostly p), 5% on Ge9 (mostly p), 5% on Ge7 (mostly p) and 5% on Ge8 (mostly p), and 12% on the half of the atoms that is furthest from the defect.", "bonds_and_near_distances_that_change_most_Å_from_0_to_-1": ["Ge4–C1 1.986 → 1.939", "Ge5–C1 1.986 → 1.939", "Ge6–C1 1.986 → 1.939", "Ge3–N1 1.937 → 1.927", "Ge1–N1 1.937 → 1.927", "Ge2–N1 1.937 → 1.927"], "columns": "atom | place at x = 0, in Å from the defect's middle | move to x = 1, in Å | moments at x = 0 and 1, in μB", "nearest_atoms": ["N1 | 1.04 1.04 -1.04 | 0.04 0.04 -0.04 | 0.01 0.00", "C1 | -1.04 -1.04 1.04 | 0.07 0.07 -0.07 | 0.54 0.00", "Ge1 | -0.34 2.00 -2.00 | 0.00 0.00 0.00 | 0.00 0.00", "Ge2 | 2.00 -0.34 -2.00 | 0.00 0.00 0.00 | 0.00 0.00", "Ge3 | 2.00 2.00 0.34 | 0.00 0.00 0.00 | 0.00 0.00", "Ge4 | 0.42 -1.99 1.99 | -0.04 0.04 -0.04 | 0.03 0.00", "Ge5 | -1.99 -1.99 -0.42 | 0.04 0.04 0.04 | 0.03 0.00", "Ge6 | -1.99 0.42 1.99 | 0.04 -0.04 -0.04 | 0.03 0.00", "Ge7 | -3.53 -3.53 0.74 | 0.02 0.02 -0.03 | 0.04 0.00", "Ge8 | -3.53 -0.74 3.53 | 0.02 0.03 -0.02 | 0.04 0.00", "Ge9 | -0.74 -3.53 3.53 | 0.03 0.02 -0.02 | 0.04 0.00"]}, "curves_in_HSE06": {"columns": "x | Q in u½Å | the cell's energy in eV above its own minimum, of C_Ge–N_Ge(0) | of C_Ge–N_Ge(-1). Brackets mark a point that the curve leaves out, as one charge's electrons are changing their state there or before it, and a dash one that wasn't obtained.", "points": ["-4.73 | -7.38 | 2.585 | (3.064)", "-3.41 | -5.32 | 1.387 | 1.932", "-2.20 | -3.44 | 0.592 | 1.096", "-1.06 | -1.66 | 0.140 | 0.490", "0.00 | 0.00 | 0.000 | 0.123", "0.25 | 0.39 | 0.008 | 0.070", "0.50 | 0.78 | 0.031 | 0.032", "0.75 | 1.17 | 0.069 | 0.008", "1.00 | 1.56 | 0.122 | 0.000", "2.06 | 3.21 | (0.477) | 0.146", "3.13 | 4.88 | (0.974) | 0.604", "4.23 | 6.60 | – | 1.395", "5.41 | 8.45 | – | 2.587"]}, "host_crystal": {"primitive_cell_Å": ["0.0000 2.8289 -2.8289", "-2.8285 -2.8288 0.0000", "0.0000 2.8289 2.8289"], "supercell_matrix": [[3, 6, 3], [3, 0, 3], [3, 0, -3]], "nearest_image_Å": 17, "means_over_directions_in_HSE06": {"optical_permittivity": 15.36, "static_permittivity": 15.4}, "masses_of_one_band_and_valley_in_HSE06": {"electron": {"density_of_states": 0.21, "harmonic_mean": 0.12}, "hole": {"density_of_states": 0.39, "harmonic_mean": 0.077}}}, "run_times": ["HSE06 relaxation and search for lower electronic states in our DFT code, 3 runs (216 atoms): 47 to 73 s each on one H100.", "HSE06 in our DFT code: both charges' relaxations, the points of both curves, and the searches for lower electronic states (216 atoms): 619 s on one H100.", "HSE06 relaxation of the perfect supercell, and band edges in the primitive cell, in our DFT code (216 atoms): 23 s on one H200.", "HSE06 electron–phonon couplings with the band edges in our DFT code (216 atoms): 494 s on one H100.", "DD-r²SCAN in our DFT code: both charges' relaxations, the points of both curves, and the searches for lower electronic states (216 atoms): 793 s on one H100.", "DD-r²SCAN relaxation of the perfect supercell, and band edges in the primitive cell, in our DFT code (216 atoms): 24 s on one H200.", "HISS in our DFT code: both charges' relaxations, the points of both curves, and the searches for lower electronic states (216 atoms): 592 s on one H100.", "HISS relaxation of the perfect supercell, and band edges in the primitive cell, in our DFT code (216 atoms): 38 s on one H200.", "r²SCAN in our DFT code: both charges' relaxations, the points of both curves, and the searches for lower electronic states (216 atoms): 5,943 s on 32 vCPUs (AMD EPYC 9755).", "r²SCAN relaxation of the perfect supercell, and band edges in the primitive cell, in our DFT code (216 atoms): 76 s on 32 vCPUs (AMD EPYC)."]}